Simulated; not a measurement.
{"formula": "LaPdBi", "space_group": "F-43m", "property": "the elastic constants, and the bulk, shear and Young's moduli, in HSE06+D3", "method": {"name": "small strains in HSE06, starting from the crystal as relaxed in HSE06+D3", "program": "dft", "run_in": "HSE06+D3", "as_run": ["The DFT code strained the relaxed crystal in HSE06+D3. Its stresses are corrected for a coarse k-mesh by runs of r²SCAN+rVV10."], "in_general": "The crystal is relaxed in HSE06, with D3 dispersion if its ground state is in HSE06+D3 or has layers, chains or molecules, and strained slightly along each independent direction, in its magnetic order. Each cell's atoms are relaxed on a coarse k-mesh, and r²SCAN's change of stress on a fine one corrects for that, except in magnetic, correlated or nearly gapless insulators. The moduli are Hill's means at 0 K. The DFT code relaxes the crystal and each strained cell's atoms, and gives the stresses. Our own scripts combine them and fit the constants.", "caveats": ["Those differ slightly, which adds to the error of any difference between the runs, and can by itself fail a check."]}, "notes": ["The DFT code strained the relaxed crystal in HSE06+D3. Its stresses are corrected for a coarse k-mesh by runs of r²SCAN+rVV10."], "structure": {"cell": {"a": 6.773}, "sites": [["La", "4a", 0, 0, 0], ["Pd", "4c", 0.25, 0.25, 0.25], ["Bi", "4b", 0.5, 0.5, 0.5]], "relaxed_in": "HSE06+D3", "starting_structure": "a calculated one from the Materials Project"}, "values": {"bulk_modulus_in_HSE06+D3_in_GPa": 89, "shear_modulus_in_HSE06+D3_in_GPa": 43, "Young's_modulus_in_HSE06+D3_in_GPa": 112}, "notes_on_the_results": {"notes": ["Elastic constants in GPa (atoms relaxed under strains of about 1%): C₁₁ = 161, C₁₂ = 53.6, C₄₄ = 37.7.", "A polycrystal, by Hill's mean: bulk modulus 89.4 GPa, shear modulus 43.4 GPa, Young's modulus 112 GPa, Poisson's ratio 0.29.", "Held at the hybrid's lattice and not its own, and with its atoms relaxed, r²SCAN+rVV10 gives a bulk modulus of 101 GPa and a shear modulus of 41.6 GPa."]}, "run_times": {"this_calculation": ["r²SCAN+rVV10 relaxation in a fixed cell for the elastic constants, 3 runs (3 atoms, 16×16×16 k-mesh): from 8 s (1 step) to 57 s (5 steps) on 16 vCPUs (AMD EPYC), summing to 2.0 min.", "HSE06+D3 relaxation in a fixed cell for the elastic constants, 2 runs (3 atoms, 5×5×5 k-mesh): 11 s (2 steps) and 25 s (1 step) on 16 vCPUs (AMD EPYC).", "r²SCAN+rVV10 single point for the elastic constants, 2 runs (3 atoms, 5×5×5 k-mesh): 3 to 8 s each on 4 vCPUs.", "r²SCAN+rVV10 single point for the elastic constants, 2 runs (3 atoms, 16×16×16 k-mesh): 11 to 12 s each on 16 vCPUs (AMD EPYC).", "Together these used 48 vCPU-minutes."]}}